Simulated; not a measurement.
{"formula": "C16H16BrF3O2", "space_group": "P2_1", "property": "electric field gradients and quadrupole couplings", "method": {"name": "r²SCAN+rVV10", "program": "dft", "known_error": "In our tests on 74 crystals, 83 quadrupole couplings of various elements lay typically 10% from the measured ones, and within 25% four times in five, though small ones can be far off."}, "notes": ["The gradients are for atoms at rest. Vzz is the tensor's principal value of largest size. A coupling is the size of eQVzz/h, for the isotope's tabulated quadrupole moment Q (Stone, IAEA, INDC(NDS)-0833, 2021). A site's number counts its element's sites in the structure's order.", "Our tests had no ²H. Where water or a CH₃, NH₃ or NH₄ group turns, a measured coupling is an average, and can be far smaller.", "The remaining notes are on the crystal's structure and ground state.", "In a crystal of molecules, the gap in r²SCAN+rVV10 was typically 35 to 45% narrower than by G₀W₀ in our tests."], "caution": "Some of these results are doubtful; see the notes after them.", "values": {"sites": {"C1": {"Vzz_1e21_V_per_m2": 2.34, "asymmetry": 0.54}, "C2": {"Vzz_1e21_V_per_m2": 2.86, "asymmetry": 0.08}, "C3": {"Vzz_1e21_V_per_m2": 2.72, "asymmetry": 0.24}, "C4": {"Vzz_1e21_V_per_m2": -3.56, "asymmetry": 0.66}, "C5": {"Vzz_1e21_V_per_m2": 2.97, "asymmetry": 0.11}, "C6": {"Vzz_1e21_V_per_m2": -4.1, "asymmetry": 0.71}, "C7": {"Vzz_1e21_V_per_m2": -3.51, "asymmetry": 0.58}, "C8": {"Vzz_1e21_V_per_m2": 2.62, "asymmetry": 0.19}, "C9": {"Vzz_1e21_V_per_m2": -1.28, "asymmetry": 0.77}, "C10": {"Vzz_1e21_V_per_m2": -1.17, "asymmetry": 0.72}, "C11": {"Vzz_1e21_V_per_m2": 0.97, "asymmetry": 0.53}, "C12": {"Vzz_1e21_V_per_m2": 1.15, "asymmetry": 0.85}, "C13": {"Vzz_1e21_V_per_m2": 0.49, "asymmetry": 0.89}, "C14": {"Vzz_1e21_V_per_m2": -4.41, "asymmetry": 0.04}, "C15": {"Vzz_1e21_V_per_m2": -0.47, "asymmetry": 0.75}, "C16": {"Vzz_1e21_V_per_m2": 0.45, "asymmetry": 0.21}, "H1": {"Vzz_1e21_V_per_m2": 2.85, "asymmetry": 0.06, "isotope": "2H", "quadrupole_coupling_size_MHz": 0.197, "highest_NQR_line_MHz": 0.151}, "H2": {"Vzz_1e21_V_per_m2": 2.86, "asymmetry": 0.07, "isotope": "2H", "quadrupole_coupling_size_MHz": 0.198, "highest_NQR_line_MHz": 0.152}, "H3": {"Vzz_1e21_V_per_m2": 2.88, "asymmetry": 0.05, "isotope": "2H", "quadrupole_coupling_size_MHz": 0.199, "highest_NQR_line_MHz": 0.152}, "H4": {"Vzz_1e21_V_per_m2": 2.55, "asymmetry": 0.02, "isotope": "2H", "quadrupole_coupling_size_MHz": 0.176, "highest_NQR_line_MHz": 0.133}, "H5": {"Vzz_1e21_V_per_m2": 2.7, "asymmetry": 0.03, "isotope": "2H", "quadrupole_coupling_size_MHz": 0.187, "highest_NQR_line_MHz": 0.141}, "H6": {"Vzz_1e21_V_per_m2": 2.95, "asymmetry": 0.1, "isotope": "2H", "quadrupole_coupling_size_MHz": 0.204, "highest_NQR_line_MHz": 0.158}, "H7": {"Vzz_1e21_V_per_m2": 2.86, "asymmetry": 0.07, "isotope": "2H", "quadrupole_coupling_size_MHz": 0.198, "highest_NQR_line_MHz": 0.152}, "H8": {"Vzz_1e21_V_per_m2": 2.68, "asymmetry": 0.02, "isotope": "2H", "quadrupole_coupling_size_MHz": 0.185, "highest_NQR_line_MHz": 0.14}, "H9": {"Vzz_1e21_V_per_m2": 2.73, "asymmetry": 0.02, "isotope": "2H", "quadrupole_coupling_size_MHz": 0.189, "highest_NQR_line_MHz": 0.142}, "H10": {"Vzz_1e21_V_per_m2": 2.74, "asymmetry": 0.04, "isotope": "2H", "quadrupole_coupling_size_MHz": 0.189, "highest_NQR_line_MHz": 0.144}, "H11": {"Vzz_1e21_V_per_m2": 2.67, "asymmetry": 0.02, "isotope": "2H", "quadrupole_coupling_size_MHz": 0.185, "highest_NQR_line_MHz": 0.139}, "H12": {"Vzz_1e21_V_per_m2": 2.74, "asymmetry": 0.03, "isotope": "2H", "quadrupole_coupling_size_MHz": 0.19, "highest_NQR_line_MHz": 0.143}, "H13": {"Vzz_1e21_V_per_m2": 2.82, "asymmetry": 0.02, "isotope": "2H", "quadrupole_coupling_size_MHz": 0.195, "highest_NQR_line_MHz": 0.147}, "H14": {"Vzz_1e21_V_per_m2": 2.74, "asymmetry": 0.02, "isotope": "2H", "quadrupole_coupling_size_MHz": 0.189, "highest_NQR_line_MHz": 0.143}, "H15": {"Vzz_1e21_V_per_m2": 2.8, "asymmetry": 0.02, "isotope": "2H", "quadrupole_coupling_size_MHz": 0.194, "highest_NQR_line_MHz": 0.147}, "H16": {"Vzz_1e21_V_per_m2": 2.82, "asymmetry": 0.02, "isotope": "2H", "quadrupole_coupling_size_MHz": 0.195, "highest_NQR_line_MHz": 0.147}, "O1": {"Vzz_1e21_V_per_m2": 15.7, "asymmetry": 0.36, "isotope": "17O", "quadrupole_coupling_size_MHz": 9.75, "highest_NQR_line_MHz": 2.85}, "O2": {"Vzz_1e21_V_per_m2": -15.3, "asymmetry": 0.12, "isotope": "17O", "quadrupole_coupling_size_MHz": 9.45, "highest_NQR_line_MHz": 2.83}, "Br": {"Vzz_1e21_V_per_m2": 73.8, "asymmetry": 0.13, "Vzz_axis": "towards a neighbouring C", "isotope": "79Br", "quadrupole_coupling_size_MHz": 551, "highest_NQR_line_MHz": 276}, "F1": {"Vzz_1e21_V_per_m2": 26.8, "asymmetry": 0.03}, "F2": {"Vzz_1e21_V_per_m2": 27.2, "asymmetry": 0.03}, "F3": {"Vzz_1e21_V_per_m2": 27.1, "asymmetry": 0.03}}}, "structure": {"cell": {"a": 11.159, "b": 5.325, "c": 12.267, "beta": 100.58}, "sites": [["C", "2a", 0.0032, 0, 0.2893], ["C", "2a", 0.0055, 0.7203, 0.6501], ["C", "2a", 0.0781, 0.2724, 0.4452], ["C", "2a", 0.0879, 0.443, 0.8094], ["C", "2a", 0.1002, 0.8361, 0.3261], ["C", "2a", 0.1167, 0.1746, 0.9685], ["C", "2a", 0.1725, 0.1044, 0.4805], ["C", "2a", 0.1851, 0.887, 0.4216], ["C", "2a", 0.1897, 0.573, 0.8458], ["C", "2a", 0.1973, 0.377, 0.0286], ["C", "2a", 0.2653, 0.2855, 0.1409], ["C", "2a", 0.2734, 0.4987, 0.9503], ["C", "2a", 0.3423, 0.4899, 0.2075], ["C", "2a", 0.3734, 0.3282, 0.9237], ["C", "2a", 0.3803, 0.422, 0.3299], ["C", "2a", 0.4586, 0.1866, 0.3508], ["H", "2a", 0.0701, 0.4423, 0.4916], ["H", "2a", 0.0777, 0.8548, 0.6771], ["H", "2a", 0.109, 0.6658, 0.2801], ["H", "2a", 0.1338, 0.5263, 0.0425], ["H", "2a", 0.1967, 0.2184, 0.1874], ["H", "2a", 0.2119, 0.735, 0.8005], ["H", "2a", 0.2594, 0.7583, 0.4498], ["H", "2a", 0.2901, 0.6658, 0.2003], ["H", "2a", 0.298, 0.3966, 0.3657], ["H", "2a", 0.3214, 0.1221, 0.13], ["H", "2a", 0.3195, 0.6645, 0.9904], ["H", "2a", 0.424, 0.5273, 0.1727], ["H", "2a", 0.4104, 0.0211, 0.3125], ["H", "2a", 0.4302, 0.5805, 0.3735], ["H", "2a", 0.4577, 0.7069, 0.6826], ["H", "2a", 0.4844, 0.1487, 0.4396], ["O", "2a", 0.0616, 0.224, 0.8617], ["O", "2a", 0.0954, 0.9758, 0.0074], ["Br", "2a", 0.2856, 0.1806, 0.6116], ["F", "2a", 0.3297, 0.0979, 0.8898], ["F", "2a", 0.4258, 0.4214, 0.8419], ["F", "2a", 0.4636, 0.2904, 0.0112]], "relaxed_in": "r²SCAN+rVV10", "starting_structure": "a measured one from the Crystallography Open Database"}, "ground_state": {"method": "r²SCAN+rVV10", "program": "dft", "energy_above_hull_meV_per_atom": 193, "magnetic_order": "none"}, "notes_on_the_results": {"notes": ["Among the atoms of Br, Vzz lies along 2 different directions.", "By Löwdin's projections, Br's p orbital along the axis of Vzz holds 1.20 electrons, and the two across it 1.94 each on average. These counts move charge from anions to cations, so they compare only between sites with like neighbours, and to about 0.03 electron. In our tests such counts followed large changes of a gradient, but not always those of about 10%.", "Where the asymmetry is near 1, Vzz's sign and axis say little.", "The remaining notes are on the crystal's structure and ground state.", "Its volume ends 5% smaller than in the measured structure from which it began. The calculation leaves out thermal and zero-point expansion."]}, "run_times": {"this_property": ["r²SCAN+rVV10 single point with electric field gradients (76 atoms, 60 k-points): 24 s on 16 vCPUs (AMD EPYC).", "r²SCAN+rVV10 single point (76 atoms, 60 k-points): 97 s on 16 vCPUs (Intel Xeon).", "Together these used 32 vCPU-minutes."]}}